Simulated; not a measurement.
{"formula": "EuNiAs2", "space_group": "Cmcm", "property": "Mössbauer parameters", "of": {"nucleus": "151Eu"}, "method": {"name": "r²SCAN", "program": "dft", "known_error": "In our tests its isomer shifts missed 26 measured ones by 1.3 mm/s on average, of a range of 14."}, "notes": ["The parameters are for atoms at rest. Velocities are for the γ ray of 21.54 keV. The coupling is eQVzz, for the ground level's tabulated quadrupole moment Q of +903 mb (Stone, IAEA, INDC(NDS)-0833, 2021).", "The isomer shift is against EuF₃, from the density at the nucleus by a straight line that is fitted to the measured shifts of 26 sites. It spreads the shifts of Eu(II) about half as widely again as they are measured. For Eu(III) it has held only in oxides and a fluoride. Beside Cl and Br, r²SCAN left that ion partly divalent, and its shift 4 mm/s too low. We haven't compared this nucleus's calculated couplings with measured ones.", "Spin–orbit coupling is left out, which can move the gradients at and beside Eu. In our tests it moved some heavy elements' by next to nothing, and Bi's in Bi₂Se₃ by over half.", "The gradients are those of the magnetic state, whose order, uneven filling of the orbitals or slight distortion can give a site a gradient or an asymmetry that the structure's symmetry forbids.", "In a metal, Eu that is really trivalent or of intermediate valence can come out too nearly divalent, with a shift that is several mm/s too low.", "The remaining notes are on the crystal's structure and ground state.", "r²SCAN puts Eu's filled 4f levels too high, which narrows the gap of a compound of divalent Eu or closes it, and its volume can be 5% too small.", "r²SCAN can choose the wrong magnetic order in a metal."], "values": {"sites": {"Eu": {"isomer_shift_mm_per_s": -10.1, "quadrupole_coupling_mm_per_s": 4.11, "Vzz_1e21_V_per_m2": 3.27, "asymmetry": 0.38, "Vzz_axis": "along c"}}}, "structure": {"cell": {"a": 4.298, "b": 15.995, "c": 4.458}, "sites": [["Eu", "4c", 0, 0.1065, 0.25], ["Ni", "4c", 0, 0.3132, 0.25], ["As", "4c", 0, 0.459, 0.25], ["As", "4c", 0, 0.748, 0.25]], "relaxed_in": "r²SCAN", "starting_structure": "a calculated one from the Alexandria database"}, "ground_state": {"method": "r²SCAN", "program": "dft", "energy_above_hull_meV_per_atom": 0, "magnetic_order": "antiferromagnetic"}, "notes_on_the_results": {"notes": ["No hyperfine field is given, since in our tests at Eu and Gd its contact part was 3 to 8 times the whole measured field."]}, "run_times": {"this_property": ["r²SCAN single point with electric field gradients, 2 runs (16 atoms, spin-polarised): 38 s (594 k-points) and 58 s (288 k-points) on 16 vCPUs."]}}